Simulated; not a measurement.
{"formula": "RbSrMoF6", "space_group": "Imma", "property": "refractive index and optical absorption", "method": {"name": "r²SCAN+U by independent particles, moved to HSE06's gap, without excitons, local fields, phonons or spin–orbit coupling", "program": "dft", "known_error": "We have no test on magnets, and in our tests on 54 other crystals with direct gaps over 1.2 eV, it missed the refractive index measured below the gap by 3% on average."}, "notes": ["In a magnet one shift for all transitions is crude, and those within an ion's own shell, which colour many such crystals, are missing.", "The onsets share the error of HSE06's gap. In our one test on a magnet of a 4d or 5d metal HSE06's gap was about 2 eV wider than the measured one, and in 44 magnetic insulators of 3d metals it missed by 0.7 eV on average.", "The remaining notes are on the crystal's structure and ground state.", "The gap in r²SCAN+U may be too narrow, but a U on Mo or W can also open a gap in a crystal that is really a metal.", "r²SCAN+U can choose the wrong magnetic order, or give one to a crystal that really has none."], "caution": "Some of these results are doubtful; see the notes after them.", "values": {"refractive_index_at_long_wavelengths": 1.5, "electronic_permittivity": 2.26, "refractive_index_at_589_nm": 1.51, "refractive_index_at_589_nm_by_polarisation": {"along a": 1.5, "along b": 1.52, "along c": 1.52}, "birefringence_at_long_wavelengths": 0.024, "birefringence_at_589_nm": 0.025, "abbe_number": 63, "onset_of_direct_absorption_at_1_per_μm_eV": 5.44, "onset_above_band_gap_eV": 1.84, "onset_of_direct_absorption_at_10_per_μm_eV": 7.74, "direct_absorption_at_589_nm_per_μm": 0, "efficiency_of_an_ideal_solar_cell_0.5_μm_thick_by_direct_absorption_percent": 0.0}, "structure": {"cell": {"a": 7.578, "b": 7.967, "c": 10.671}, "sites": [["Rb", "4e", 0, 0.25, 0.5982], ["Sr", "4a", 0, 0, 0], ["Mo", "4c", 0.25, 0.25, 0.25], ["F", "4e", 0, 0.25, 0.1675], ["F", "4e", 0, 0.25, 0.8803], ["F", "16j", 0.2159, 0.0692, 0.3833]], "relaxed_in": "r²SCAN+U (U = 2.7 eV on Mo)", "starting_structure": "a calculated one from the Alexandria database"}, "ground_state": {"method": "r²SCAN+U", "program": "dft", "energy_above_hull_meV_per_atom": 45, "magnetic_order": "ferromagnetic", "kind_of_order_is_decided_in_this_method": false}, "notes_on_the_results": {"notes": ["Every transition is moved up by 0.06 eV, which makes the least direct gap 3.84 eV, as in HSE06. The band gap in HSE06 is 3.59 eV, and without a phonon or the flip of a spin nothing is absorbed between the two.", "The transition across r²SCAN+U's least direct gap, at Γ, is forbidden or nearly so: its Kane energy 2|p|²/m is under 0.01 eV. No transition at that point up to 3.0 eV higher has a mean Kane energy of 1 eV.", "Direct absorption that is under 1 per μm, but can still matter in a thick piece, begins at the least direct gap of 3.84 eV.", "Some polarisation reaches 1 per μm at 4.77 eV, but from 6.01 to 6.61 eV none does, and only at 6.64 eV do they all. By axis, it is first reached at 4.77 eV along a, 6.63 eV along b and 6.64 eV along c. In between, the strongest absorption falls back to 0.58 per μm, at 6.38 eV.", "Up to 11 eV, the mean ε₂, smoothed by 0.1 eV, has peaks of 2.0 at 8.7 eV and 2.2 at 10.5 eV.", "A weaker band lies below the main absorption, and the onset at 1 per μm may be either's.", "The remaining notes are on the crystal's structure and ground state.", "The magnetic order is undecided, since the lowest states are too close to rank with confidence.", "The gap depends on the order: in r²SCAN+U and on the same k-points, another state, with opposed spins and no net moment, has a gap that is 0.08 eV wider."]}, "run_times": {"this_property": ["HSE06 single point with band energies (18 atoms, 16 k-points, bands at 5 k-points, spin-polarised): 35 s on 16 vCPUs (Intel Xeon).", "PBEsol+U single point (18 atoms, 2×2×2 k-mesh, spin-polarised): 10 s on 4 vCPUs (Intel Xeon).", "HSE06 single point (18 atoms, 16 k-points, spin-polarised): 20 s on 16 vCPUs (Intel Xeon).", "r²SCAN+U single point with independent-particle optics (18 atoms, 128 k-points, 162 bands, k·p interpolation between the k-points, spin-polarised): 77 s on 16 vCPUs (Intel Xeon).", "r²SCAN+U single point with independent-particle optics (18 atoms, 128 k-points, 1 k-point for the optics, 55 empty bands, spin-polarised): 60 s on 16 vCPUs (Intel Xeon).", "Together these used 52 vCPU-minutes."]}}